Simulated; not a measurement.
{"formula": "Co3O4", "space_group": "Fd-3m", "property": "relaxed structure and ground state", "method": {"name": "PBE0", "program": "dft", "in_general": "The crystal is relaxed with density functional theory in a plane-wave PAW code, using PBE0, a hybrid functional with a quarter of exact exchange, with spin. DFT starts from a learned potential's guess (PET-MAD or PET-OMat) where that lies near the starting structure, and from the starting structure too where the guess goes far. A few collinear magnetic orders are tried wherever a moment survives, and the relaxation keeps the starting symmetry unless such an order lowers it. All this is at 0 K, for perfectly ordered crystals, without zero-point energy, spin–orbit coupling, a Hubbard U or long-range dispersion forces. Here r²SCAN relaxes each crystal first and searches its magnetic orders. PBE0 then relaxes it again on a coarser k-mesh, and its energy is corrected to the usual mesh by the change that r²SCAN shows between the two. In HSE06, where we tested it, that leaves an error of about 2 meV per atom in an insulator, and up to 20 in a metal. Where both functionals give a crystal no moments and a gap of over 0.15 eV, and r²SCAN shows that the coarser mesh displaces its structure, that is corrected in the same way.", "caveats": ["The hcp Co that was compared keeps the crystal's symmetry. In our tests in HSE06, a state of its d orbitals with lower symmetry lay up to 0.11 eV per atom below that, though still above fcc Co."]}, "notes": ["The hcp Co that was compared keeps the crystal's symmetry. In our tests in HSE06, a state of its d orbitals with lower symmetry lay up to 0.11 eV per atom below that, though still above fcc Co."], "structure": {"origin_choice": 2, "cell": {"a": 8.054}, "sites": [["Co", "8a", 0.125, 0.125, 0.125], ["Co", "16d", 0.5, 0.5, 0.5], ["O", "32e", 0.2645, 0.2645, 0.2645]], "relaxed_in": "PBE0", "starting_structure": "a measured one from the Crystallography Open Database", "before_relaxation": {"space_group": "Fd-3m", "origin_choice": 2, "cell": {"a": 8.082}, "sites": [["Co", "8a", 0.125, 0.125, 0.125], ["Co", "16d", 0.5, 0.5, 0.5], ["O", "32e", 0.2627, 0.2627, 0.2627]]}}, "values": {"volume_Å3_per_atom": 9.33, "density_g_per_cm3": 6.12, "formation_energy_eV_per_atom": -1.474, "band_gap_eV": 4.23, "least_direct_gap_eV": 4.31, "magnetic_order": "antiferromagnetic", "net_spin_moment_μB_per_formula_unit": 0.0, "largest_atomic_spin_moment_μB": 2.48}, "measured": ["Measured at 301 K: a = 8.082 Å (Physics and Chemistry of Minerals 17, 168, 1990; COD 9005887). The relaxed volume is 1.0% smaller. In the measured cell, the relaxed fractional coordinates put every atom within 0.03 Å of its measured place."], "notes_on_the_results": {"notes": ["Relaxed Co₃O₄: space group Fd-3m, 14 atoms in the primitive cell, 9.33 Å³ per atom, 6.12 g/cm³", "Neighbours: Co1 has 4 O at 1.95 Å [CoO₄ tetrahedron]. Co2 has 6 O at 1.90 Å [CoO₆ octahedron, angles 83 to 97°]. O has 4 Co (3 at 1.90 and 1 at 1.95 Å). The shortest Co–Co distance is 2.85 Å.", "Formation energy: −1.474 eV per atom, from ferromagnetic fcc Co (space group Fm-3m; PBE0 puts this form 130 meV per atom lower than hcp Co) and O₂ molecules.", "Magnetism: antiferromagnetic, with no net moment. Spins are opposed in 3/4 of the Co1–Co1 pairs at 3.49 Å. The spins form (111) layers 1.2 to 3.5 Å apart, two up and two down. The moments within atomic spheres, whose radii are about 0.4 of each atom's shortest bond and so grow with it, are Co1 ±2.48, O ±0.04 μB. r²SCAN searched the magnetic orders from 11 collinear starts, and its best with opposed spins was then relaxed in PBE0, as were parallel spins. In PBE0 it lies 9.4 meV per magnetic atom below them. In r²SCAN itself, the best order with opposed spins lies 22 meV per magnetic atom below parallel spins.", "r²SCAN had relaxed the crystal to 9.30 Å³ per atom.", "Band gap (PBE0): 4.23 eV, indirect. The least direct gap is 4.31 eV. That is in the zone of the magnetic cell, which is twice as large as the crystal's primitive cell and folds its bands. On this structure r²SCAN's gap is 1.34 eV, and its least direct gap is 1.38 eV."]}, "run_times": {"this_calculation": ["r²SCAN single point, 17 runs: from 3 s (14 atoms, 4×4×4 k-mesh, light settings) to 69 s (14 atoms, 5×5×5 k-mesh, spin-polarised, light settings) on 4 vCPUs, summing to 7.0 min.", "r²SCAN single point, 2 runs (28 atoms, spin-polarised): 27 s (196 k-points) and 74 s (256 k-points) on 16 vCPUs.", "r²SCAN relaxation (14 atoms, 4×4×4 k-mesh, spin-polarised, 4 steps): 30 s on 4 vCPUs (Intel Xeon).", "PBE0 single point, 2 runs (28 atoms, 32 k-points, spin-polarised): 3.0 to 5.2 min each on 32 vCPUs (Intel Xeon).", "PBE0 single point, 2 runs (14 atoms, 4×4×4 k-mesh, spin-polarised): 31 to 71 s each on 16 vCPUs (AMD EPYC).", "PBEsol+U single point, 4 runs (spin-polarised): from 5 s (14 atoms, 3×3×3 k-mesh) to 24 s (28 atoms, 16 k-points) on 4 vCPUs, summing to 58 s.", "PBEsol+U search for the lowest filling of the orbitals, 2 runs (spin-polarised, light settings): 48 s (14 atoms, 3×3×3 k-mesh) and 1.9 min (28 atoms, 16 k-points) on 4 vCPUs (Intel Xeon).", "PBE0 relaxation (28 atoms, 32 k-points, spin-polarised, 4 steps): 16 min on 32 vCPUs (Intel Xeon).", "PBE0 relaxation (14 atoms, 4×4×4 k-mesh, spin-polarised, 4 steps): 2.5 min on 16 vCPUs (Intel Xeon).", "r²SCAN single point with band energies, 3 runs (28 atoms, 196 k-points, spin-polarised): from 33 s (bands at 48 k-points) to 83 s (bands at 31 k-points) on 16 vCPUs, summing to 3.0 min.", "PBE0 single point with band energies (28 atoms, 32 k-points, bands at 2 k-points, spin-polarised): 2.8 min on 16 vCPUs (AMD EPYC).", "Together these used 17 vCPU-hours."]}}